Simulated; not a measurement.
{"formula": "Y6Ag5Sn", "space_group": "Immm", "property": "Bader charges", "method": {"name": "r²SCAN, with Bader's analysis of the density", "program": "our DFT code", "known_error": "In our tests on over 100 crystals, our DFT code's and VASP's mean charges of an element differed by 0.01 e in the median, and by about 0.3 e at most, in perchlorates, where our DFT code's match a calculation with all the electrons."}, "notes": ["Sites are numbered by element in the order of the structure's list, and are given only where an element's atoms differ by 0.05 e or more.", "A Bader charge is not an oxidation state: in a salt it's usually smaller, and in an alloy it also counts how the atoms share the space.", "Our own script averages the atoms' charges, and gives any maximum of the density on a bond between two like atoms of a non-metal or metalloid to those atoms.", "Electrons between the atoms, as in an electride, count as an atom's unless the density has a maximum there.", "The values leave out spin–orbit coupling."], "structure": {"cell": {"a": 5.15, "b": 7.322, "c": 15.522}, "sites": [["Y", "4g", 0, 0.2435, 0], ["Y", "8l", 0, 0.2538, 0.3309], ["Ag", "2b", 0, 0.5, 0.5], ["Ag", "4i", 0, 0, 0.1657], ["Ag", "4j", 0.5, 0, 0.3305], ["Sn", "2c", 0.5, 0.5, 0]], "relaxed_in": "r²SCAN", "starting_structure": "a calculated one from the Alexandria database"}, "values": {"mean_charges_e": {"Y": 1.59, "Ag": -1.55, "Sn": -1.79}, "charges_of_unlike_sites_e": {"Ag1": -1.48, "Ag2": -1.67, "Ag3": -1.48}, "mean_basin_volumes_Å3": {"Y": 17.3, "Ag": 30.5, "Sn": 36.6}}, "ground_state": {"method": "r²SCAN", "program": "our DFT code", "energy_above_hull_meV_per_atom": 33, "magnetic_order": "none"}, "run_times": {"this_property": ["Our DFT code, r²SCAN single point with Bader charges (12 atoms, 320 k-points): 15 s on 16 vCPUs (AMD EPYC)."]}}